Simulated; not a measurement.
{"property": "binding energies and charge levels of a defect pair", "host": "α-quartz SiO₂", "formula": "SiO2", "space_group": "P3_221", "defect": "F on a site of O next to F on a site of O", "symbol": "F_O–F_O", "method": "The defects' values and the gaps are calculated by DFT, and not measured. The main ones are the hybrid HSE06's, with PBE0's and r²SCAN's beside them where those were obtained. The program is the DFT code, a plane-wave PAW code, at 420 eV, with one mean-value k-point in each supercell. In every functional the cell is held at r²SCAN's lattice, and the host's sites and the distances between them are r²SCAN's. At each charge r²SCAN relaxed many starts in the small cell (sites, bonds made or broken, spins and random moves), and the best of those in the main cell. HSE06 then relaxed the best few at the charges that might be stable, with further starts where a carrier might settle on one atom. PBE0, whose gap is wider, relaxed HSE06's lowest states again. Charged cells have Kumagai and Oba's correction (Phys. Rev. B 89, 195205), by our own code, with the static permittivity. Band edges are the perfect crystal's in the same functional, a hybrid's from a coarse mesh plus r²SCAN's change to a fine one, and they aren't shifted to the measured gap. As a check of the size, r²SCAN's lowest structures were relaxed again in the large cell. There is no spin–orbit coupling, dispersion term or vibrational energy. Each run's spin is collinear and fixed. Open shells with no net spin were tried only on dangling bonds in a covalent crystal, or where some moments had turned over by themselves. Holes on separate anions were mostly tried only with parallel spins, so their net spin is undecided.", "known_error": "Against 60 measured levels of pairs, most of them in Si and none a deep one in an oxide, this method's HSE06 missed by 0.09 eV on average and by at most 0.42, so close levels or spins may be in the wrong order, and 14 of the 60 came out metastable or at or beyond a band's edge. Against 18 measured binding energies HSE06 missed by 0.21 eV on average and by at most 0.74, nearly always binding too strongly. Other functionals' values weren't checked against measurements. Levels in wide-gap oxides and nitrides are probably less sure, since they move with the share of exact exchange. The large cell moved about 95% of r²SCAN's levels and bindings by 0.09 eV or less, though it tends to move a layered host's further. Searching 61 defects again, with three times the random moves, found a lower state in HSE06 for 5 of them, by 0.2 to 0.5 eV, and at 7 of 183 stable charges.", "definitions": "The two parts are nearest neighbours of their kinds of site, and an interstitial lies beside its partner or on an atom beside it. A binding energy is the separate parts' energy less the pair's, so it's positive where they attract. At a fixed charge the parts share it in the cheapest way that their counted states allow, which may leave a hole (h⁺) or an electron (e⁻) to the crystal. At a given Fermi level each has its own stable charge, and electrons come and go at that level. A neutral defect is the lowest of its neutral state and its charged ones with their carriers given to the crystal, at the band's edge or self-trapped. Each charge has the lowest sites, shape and spin that were found for it, so a level may join states on unlike sites. Levels are thermodynamic. Stable charges, structures and unlabelled values are HSE06's. A level at or just beyond an edge is of a localised state, and may lie inside the real gap, above all where HSE06's is too narrow. Another functional's values are for the same charges, from its own valence band, and may lie outside its own gap. They're left out where no such state was obtained in it, or its lowest isn't counted. A state isn't counted if a carrier has over 30% of its weight spread on the far half of the atoms, so shallow, hydrogen-like levels are missing, and such a donor or acceptor shows as charged across the gap. Nor is one in which the host breaks down at an extreme charge, by joining its anions with more holes than the parts bring or by further atoms leaving their sites, though most that have a milder charge's shape do count, as do most pairs with v_O at +2. Such states weren't searched in full. A state's energy is its cell's less the perfect cell's, with its electrons exchanged at the valence band's top and no reservoir for its atoms. Its nearest atoms are in Å from its middle. An atom's moment is the spin in its share of the cell, which can be a neighbour's dangling bond's. A small v is a vacancy.", "notes_with_values_in_HSE06_unless_they_name_another_method": ["Some of these results are doubtful; see the notes after them."], "band_gap_eV": {"HSE06": 7.78, "PBE0": 8.55, "r2SCAN": 6.6}, "binding_energies": {"at_fixed_charge": [{"reaction": "F_O(+1) + F_O(+1) → F_O–F_O(+2)", "binding_eV": {"HSE06": -0.59, "PBE0": -0.59, "r2SCAN": -0.59, "r2SCAN_in_the_large_cell": -0.63}}, {"reaction": "F_O(-1) + F_O(+1) → F_O–F_O(0)", "binding_eV": {"HSE06": 3.03, "PBE0": 3.02, "r2SCAN": 3.0, "r2SCAN_in_the_large_cell": 2.98}}, {"reaction": "F_O(-1) + F_O(-1) → F_O–F_O(-2)", "binding_eV": {"HSE06": -0.82, "PBE0": -0.82, "r2SCAN": -0.82, "r2SCAN_in_the_large_cell": -0.83}}], "by_fermi_level_in_HSE06": [{"fermi_level": "the valence band's top", "reaction": "F_O(+1) + F_O(+1) → F_O–F_O(+2)", "binding_eV": {"HSE06": -0.59}}, {"fermi_level": "mid-gap", "reaction": "F_O(+1) + F_O(+1) + 2 e⁻ → F_O–F_O(0)", "binding_eV": {"HSE06": 0.45}}, {"fermi_level": "the conduction band's bottom", "reaction": "F_O(-1) + F_O(-1) → F_O–F_O(-2)", "binding_eV": {"HSE06": -0.82}}], "between_neutral_defects_in_HSE06": {"binding_eV": {"HSE06": 3.58}, "with_their_carriers_in_the_crystal": []}, "further_apart_in_r2SCAN": {"charge": 2, "about": "Some pairings beyond nearest neighbours, on the nearest pair's kinds of site, each relaxed once at its spin, with no search. A negative energy means that it's bound more strongly.", "pairings": [{"sites_apart_Å": 3.56, "energy_above_the_nearest_pair_eV": {"r2SCAN": 0.04}}, {"sites_apart_Å": 3.58, "energy_above_the_nearest_pair_eV": {"r2SCAN": 0.06}}, {"sites_apart_Å": 3.58, "energy_above_the_nearest_pair_eV": {"r2SCAN": 0.07}}]}}, "stable_charges_in_HSE06": [2, 0, -2], "charge_transition_levels": [{"transition": "(+2/0)", "above_valence_band_eV": {"HSE06": 3.37, "PBE0": 3.77, "r2SCAN": 2.51, "r2SCAN_in_the_large_cell": 2.5}, "below_conduction_band_in_HSE06_eV": 4.41}, {"transition": "(0/-2)", "above_valence_band_eV": {"HSE06": 7.11, "PBE0": 7.5, "r2SCAN": 6.22, "r2SCAN_in_the_large_cell": 6.21}, "below_conduction_band_in_HSE06_eV": 0.68}], "levels_of_metastable_charges_between": [{"transition": "(+2/+1)", "above_valence_band_eV": {"HSE06": 4.83, "r2SCAN": 3.84}, "below_conduction_band_in_HSE06_eV": 2.95}, {"transition": "(+1/0)", "above_valence_band_eV": {"HSE06": 1.92, "r2SCAN": 1.19}, "below_conduction_band_in_HSE06_eV": 5.87}, {"transition": "(0/-1)", "above_valence_band_eV": {"HSE06": 7.7, "r2SCAN": 6.75}, "below_conduction_band_in_HSE06_eV": 0.08}, {"transition": "(-1/-2)", "above_valence_band_eV": {"HSE06": 6.51, "r2SCAN": 5.69}, "below_conduction_band_in_HSE06_eV": 1.28}], "parts_alone": {"F_O": {"stable_charges_in_HSE06": [1, -1], "charge_transition_levels": [{"transition": "(+1/-1)", "above_valence_band_eV": {"HSE06": 5.18, "PBE0": 5.58, "r2SCAN": 4.31, "r2SCAN_in_the_large_cell": 4.31}, "below_conduction_band_in_HSE06_eV": 2.6}], "levels_of_metastable_charges_between": [{"transition": "(+1/0)", "above_valence_band_eV": {"HSE06": 5.45, "PBE0": 5.85, "r2SCAN": 4.51, "r2SCAN_in_the_large_cell": 4.53}, "below_conduction_band_in_HSE06_eV": 2.33}, {"transition": "(0/-1)", "above_valence_band_eV": {"HSE06": 4.91, "PBE0": 5.3, "r2SCAN": 4.1, "r2SCAN_in_the_large_cell": 4.08}, "below_conduction_band_in_HSE06_eV": 2.88}]}}, "states": [{"method": "HSE06", "charge": 2, "stable_for_fermi_levels_eV": [0.0, 3.37], "net_spin_μB": 0, "structure": "One Si lies between the sites, with 4 O at 1.58 to 1.82 Å. One F lies on a 2-fold site of O, with 1 Si at 1.58 Å. One F lies on a 2-fold site of O, with 2 Si at 1.73 to 1.76 Å. A 4-fold site of Si is empty, 1.39 Å from the Si, 1.72 Å from the F and 4.40 Å from the F.", "energy_eV": {"HSE06": -485.719}, "of_which_Kumagai_Oba_correction_eV": 1.262, "nearest_atoms": ["Si 0.96 -0.68 2.08", "F -1.04 0.12 -0.15", "F 0.08 0.85 -3.09", "O -0.14 -1.81 2.13", "O 1.71 -0.61 0.70", "Si -2.51 -0.08 -0.69", "O 0.37 0.71 2.57", "Si 1.11 2.04 -2.36", "Si -0.03 -0.37 -4.36", "O 2.28 -1.02 3.30"], "next_state_found": {"method": "HSE06", "higher_by_eV": {"HSE06": 0.09}, "net_spin_μB": 0, "structure": "One F lies on a 2-fold site of O, with 2 Si at 1.74 to 1.77 Å. One F lies on a 2-fold site of O, with 2 Si at 1.74 to 1.77 Å. Those two atoms are 3.54 Å apart."}}, {"method": "HSE06", "charge": 1, "stable_for_fermi_levels_eV": null, "net_spin_μB": 1, "structure": "One F lies between the sites, with 1 Si at 1.58 Å. One F lies 0.53 Å from a 2-fold site of O, with 2 Si at 1.67 to 1.87 Å. A 2-fold site of O is empty, 1.15 Å from the F and 2.95 Å from the F. Those two atoms are 2.32 Å apart. Its largest moments, in μB, are 0.40 on Si, 0.21 on Si and 0.11 on F.", "energy_eV": {"HSE06": -480.889}, "of_which_Kumagai_Oba_correction_eV": 0.36}, {"method": "HSE06", "charge": 0, "stable_for_fermi_levels_eV": [3.37, 7.11], "net_spin_μB": 0, "structure": "One F lies between the sites, with 1 Si at 1.59 Å. One F lies 0.87 Å from a 2-fold site of O, with 1 Si at 1.57 Å. A 2-fold site of O is empty, 1.38 Å from the F and 3.31 Å from the F. Those two atoms are 2.37 Å apart. Of the host's other atoms, these have drawn together: Si–Si from 3.06 to 2.33 Å.", "energy_eV": {"HSE06": -478.974}, "of_which_Kumagai_Oba_correction_eV": 0, "nearest_atoms": ["F -0.62 0.26 0.08", "F 0.60 -1.59 -0.76", "Si 0.85 0.70 0.49", "Si 0.06 -2.43 -1.97", "Si 0.18 2.45 1.88", "O 1.35 -2.74 -2.84"], "next_state_found": {"method": "HSE06", "higher_by_eV": {"HSE06": 0.18}, "net_spin_μB": 0, "structure": "One F lies between the sites, with 1 Si at 1.59 Å. One F lies 0.74 Å from a 2-fold site of O, with 1 Si at 1.58 Å. Those two atoms are 2.34 Å apart. Of the host's other atoms, these have drawn together: Si–Si from 3.06 to 2.33 Å."}}, {"method": "HSE06", "charge": -1, "stable_for_fermi_levels_eV": null, "net_spin_μB": 1, "structure": "One Si lies between the sites, with 1 F at 1.64 Å, 2 O at 1.70 to 1.71 Å and 1 Si at 2.35 Å. One F lies between the sites, with 1 Si at 1.64 Å. One F lies 0.49 Å from a 2-fold site of O, with 1 Si at 1.57 Å. A 4-fold site of Si is empty, 1.07 Å from the Si, 1.56 Å from the F and 2.08 Å from the F. A 2-fold site of O is empty, 1.23 Å from the Si, 1.29 Å from the F and 3.07 Å from the F. The two empty sites are 1.62 Å apart. Its largest moments, in μB, are 0.43 on Si and 0.23 on Si.", "energy_eV": {"HSE06": -471.271}, "of_which_Kumagai_Oba_correction_eV": 0.358}, {"method": "HSE06", "charge": -2, "stable_for_fermi_levels_eV": [7.11, 7.78], "net_spin_μB": 0, "structure": "One F lies between the sites, with 1 Si at 1.73 Å. One F lies between the sites, with 1 Si at 1.69 Å. A 2-fold site of O is empty, 1.32 Å from the F and 3.61 Å from the F. A 2-fold site of O is empty, 2.07 Å from the F and 1.80 Å from the F. The two empty sites are 3.32 Å apart. Those two atoms are 2.51 Å apart. Of the host's other atoms, these have drawn together: Si–Si from 3.06 to 2.43 Å and Si–Si from 3.06 to 2.41 Å.", "energy_eV": {"HSE06": -464.763}, "of_which_Kumagai_Oba_correction_eV": 1.343, "nearest_atoms": ["F 0.06 0.14 -0.76", "F 0.47 -0.70 1.57", "Si 0.17 -1.40 -1.52", "Si -0.78 0.29 2.12", "Si 0.15 2.09 0.77", "Si -1.01 0.00 -3.09"], "next_state_found": {"method": "HSE06", "higher_by_eV": {"HSE06": 0.09}, "net_spin_μB": 0, "structure": "One F lies between the sites, with 1 Si at 1.68 Å. One F lies between the sites, with 2 Si at 1.76 to 2.24 Å. A 2-fold site of O is empty, 1.95 Å from the F and 1.79 Å from the F. A 2-fold site of O is empty, 3.98 Å from the F and 1.58 Å from the F. The two empty sites are 3.32 Å apart. Those two atoms are 2.58 Å apart. Of the host's other atoms, these have drawn together: Si–Si from 3.06 to 2.40 Å and Si–Si from 3.06 to 2.40 Å."}}], "search": {"charges_tried": [-4, -3, -2, -1, 0, 1, 2], "r2SCAN_relaxations_in_the_small_cell": 462, "r2SCAN_relaxations_in_the_main_cell": 57, "HSE06_relaxations": 18}, "host_crystal": {"lattice": "relaxed in r²SCAN", "primitive_cell_Å": ["4.9208 0.0000 0.0000", "-2.4604 4.2615 0.0000", "0.0000 0.0000 5.4165"], "atoms_Å": ["Si 2.3079 0.0000 3.6110", "Si -1.1539 1.9987 1.8055", "Si 1.3064 2.2628 0.0000", "O -1.0889 3.1153 2.9720", "O 0.3069 1.7608 1.1665", "O 0.7820 3.6469 4.7775", "O 3.2424 0.6146 2.4444", "O 1.3715 1.1462 4.2499", "O 2.7673 2.5007 0.6389"], "static_permittivity_in_r2SCAN_xx_yy_zz": [4.4, 4.4, 4.6], "supercells": {"small": {"atoms": 72, "nearest_image_Å": 10.1}, "main": {"atoms": 144, "nearest_image_Å": 13, "matrix": [[-2, 1, 0], [-2, -3, 0], [2, 1, 2]], "k_point": [0.23, -0.23, -0.25]}, "large": {"atoms": 288, "nearest_image_Å": 16.9}}}, "notes_on_the_results": {"notes_with_values_in_HSE06_unless_they_name_another_method": ["F_O(0) has more of the host's atoms off their sites than at +1, so its further carriers may be held by the rearranged host as much as by the defect."]}, "run_times": ["search of many r²SCAN relaxations, four at a time, in the small cell, 9 runs (72 atoms): 714 to 1,680 s each on 16 vCPUs (AMD EPYC).", "r²SCAN relaxation, in the main cell, 61 runs: 28 to 268 s each on 8 vCPUs (AMD EPYC, Intel Xeon).", "HSE06 band edges, in the primitive cell (9 atoms): 14 s on 32 vCPUs (AMD EPYC).", "r²SCAN band edges, in the primitive cell, 2 runs (9 atoms): 5 to 16 s each on 32 vCPUs (AMD EPYC).", "HSE06 relaxation, in the main cell, 19 runs: 5 to 16 s each on one H100.", "r²SCAN relaxation, in the large cell: 27 s on 32 vCPUs (AMD EPYC).", "r²SCAN relaxation, in the large cell, 3 runs: 5 to 6 s each on one H100.", "PBE0 relaxation, in the main cell, 4 runs: 5 to 6 s each on one H100.", "PBE0 band edges, in the primitive cell (9 atoms): 12 s on 32 vCPUs (AMD EPYC)."]}